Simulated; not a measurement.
{"formula": "CsH4I3", "space_group": "C2/m", "property": "electric field gradients and quadrupole couplings", "method": {"name": "r²SCAN+rVV10", "program": "dft", "known_error": "In our tests on 74 crystals, 83 quadrupole couplings of various elements lay typically 10% from the measured ones, and within 25% four times in five, though small ones can be far off."}, "notes": ["The gradients are for atoms at rest. Vzz is the tensor's principal value of largest size. A coupling is the size of eQVzz/h, for the isotope's tabulated quadrupole moment Q (Stone, IAEA, INDC(NDS)-0833, 2021). A site's number counts its element's sites in the structure's order.", "Spin–orbit coupling is left out, which can move the gradients at and beside I. In our tests it moved some heavy elements' by next to nothing, and Bi's in Bi₂Se₃ by over half.", "Our tests had no ²H.", "The remaining notes are on the crystal's structure and ground state.", "The gap in r²SCAN+rVV10 is typically 20 to 30% too narrow, by our tests.", "With spin–orbit coupling a gap in r²SCAN+rVV10 is usually too narrow, so it needn't be nearer the real one than the gap without."], "structure": {"cell": {"a": 16.352, "b": 5.167, "c": 6.003, "beta": 104.73}, "sites": [["Cs", "2a", 0, 0, 0], ["H", "4i", 0.1648, 0, 0.474], ["H", "4i", 0.1881, 0, 0.3819], ["I", "2d", 0, 0.5, 0.5], ["I", "4i", 0.3444, 0, 0.121]], "relaxed_in": "r²SCAN+rVV10", "starting_structure": "a calculated one from the Alexandria database"}, "values": {"sites": {"Cs": {"Vzz_1e21_V_per_m2": 3.49, "asymmetry": 0.79, "isotope": "133Cs", "quadrupole_coupling_size_MHz": 0.289, "highest_NQR_line_MHz": 0.058}, "H1": {"Vzz_1e21_V_per_m2": 3.19, "asymmetry": 0.02, "isotope": "2H", "quadrupole_coupling_size_MHz": 0.221, "highest_NQR_line_MHz": 0.166}, "H2": {"Vzz_1e21_V_per_m2": 3.16, "asymmetry": 0.02, "isotope": "2H", "quadrupole_coupling_size_MHz": 0.219, "highest_NQR_line_MHz": 0.165}, "I1": {"Vzz_1e21_V_per_m2": 126, "asymmetry": 0.03, "Vzz_axis": "towards a neighbouring I", "isotope": "127I", "quadrupole_coupling_size_MHz": 2104, "highest_NQR_line_MHz": 631}, "I2": {"Vzz_1e21_V_per_m2": 72.5, "asymmetry": 0.02, "Vzz_axis": "towards a neighbouring I", "isotope": "127I", "quadrupole_coupling_size_MHz": 1206, "highest_NQR_line_MHz": 362}}}, "ground_state": {"method": "r²SCAN+rVV10", "program": "dft", "energy_above_hull_meV_per_atom": 31, "magnetic_order": "none"}, "notes_on_the_results": {"notes": ["By Löwdin's projections, I1's p orbital along the axis of Vzz holds 1.13 electrons, and the two across it 1.89 each on average; I2's p orbital along the axis of Vzz holds 1.43 electrons, and the two across it 1.90 each on average. These counts move charge from anions to cations, so they compare only between sites with like neighbours, and to about 0.03 electron. In our tests such counts followed large changes of a gradient, but not always those of about 10%."]}, "run_times": {"this_property": ["r²SCAN+rVV10 single point with electric field gradients (8 atoms, 200 k-points): 6 s on 16 vCPUs (AMD EPYC).", "r²SCAN+rVV10 single point (8 atoms, 200 k-points): 8 s on 16 vCPUs (Intel Xeon).", "Together these used 3.7 vCPU-minutes."]}}